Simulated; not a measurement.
{"material": "amorphous SiO₂/largely crystalline HfO₂ with an oxide layer of 50% La and 50% Nb", "family": "dipole layers between amorphous silica and largely crystalline hafnia", "design": {"dopant": "La", "codopant": "Nb", "share": 50}, "added_cations_1e14_per_cm2": {"La": 3.63, "Nb": 3.63}, "method": "Learned potentials made this structure. NEP89 quenched the two films, and PET-MAD relaxed them, and then, with every mass set to 25 u, melted the middle of the stack at 5000 K, held it at 3200 K for 4.5 ps, cooled it to 1400 K in 9 ps and then to 100 K, and relaxed it. r²SCAN at 500 eV (PAW, Γ point, dipole correction) then relaxed it for up to 12 steps, towards 0.12 eV/Å. Atoms tagged 0 stayed where the potentials put them, and those tagged 2 moved as one body. The undoped stacks' and crystalline oxides' values were calculated beforehand in the DFT code, with the same PAW files. A threshold shift is the vacuum step of a blank, which is the same stack with a layer of HfO₂, less this stack's.", "check_against_measurements": "This method missed its check: for six elements, differences between mean shifts were 0.32 V off, where 0.25 was allowed and predicting no change gives 0.44. That supports a large change's direction, and not its size. The other quantities are unchecked. No measured shift was compared for Nb.", "limits": "There is no silicon channel, gate metal or fixed charge, and the layer was put at the interface by hand. The potentials have no explicit long-range electrostatics. PET-MAD's energies favour large dipoles more than r²SCAN's do, so it probably exaggerates differences between layers. The slab's free faces can set its gap. The melt's height is fixed by an assumed volume for each oxide, which the added thickness mostly repeats.", "note": "This is one small glass. Its step scatters from glass to glass by 0.6 to 1.2 V, depending on the layer, so only the mean of many is a prediction. A state's shares are as the DFT code divides it among the atoms, and another division would give other shares.", "zero_of_the_shifts": "The blank only adds HfO₂ to HfO₂, which should shift nothing, yet its vacuum step lies 0.26 ± 0.05 V from that of the stack with no layer, for an unknown cause. So the zero of these shifts is unsure by about that much, and those from the blank were mostly more negative than the measured ones.", "threshold_shift_of_all_cells_V": {"mean": -0.347, "standard_error": 0.067, "cells": 127, "mean_from_the_stack_with_no_layer": -0.077}, "r2SCAN": {"vacuum_step_hafnia_less_silica_eV": -0.364, "slab_gap_eV": 3.42, "highest_filled_state_shares": {"Si": 0.0, "O": 0.94, "Hf": 0.05, "La": 0.0, "Nb": 0.0}, "lowest_empty_state_shares": {"Si": 0.0, "O": 0.34, "Hf": 0.05, "La": 0.02, "Nb": 0.59}, "threshold_shift_V": -0.598, "largest_force_left_eV_per_angstrom": 6.391, "dopants": {"La": {"effective_coordination_number": 4.67, "oxygen_bond_angstrom": 2.399, "share_of_its_oxygens_on_Si": 0.44, "share_of_its_oxygens_on_Hf": 0.38}, "Nb": {"effective_coordination_number": 4.71, "oxygen_bond_angstrom": 1.929, "share_of_its_oxygens_on_Si": 0.2, "share_of_its_oxygens_on_Hf": 0.7}}, "Si_O_Si_bridges": 45, "oxygens_on_one_Si": 7, "O_O_bonds": 0}, "structure_from_the_learned_potentials": {"cell_angstrom": [10.5, 10.5, 29.0], "elements": "Si O Si O O Si Si O Si O O O O Si O Si O O O O Si O Si O O Si Si Si O O O O Si O O Si O O O Si O O O Si O Si O O O O O O O Si Si O O O O O O O Si Si Si O Si O O Si O O Hf Hf Hf Hf Hf O O O Hf Hf O Hf Hf O O O O O O Hf O O O O O O Hf Hf O Hf O O O O O O Hf O O O Hf O Hf O Hf Hf O O O O O Hf O Hf O O O O O Hf Hf O Hf Hf O O O O O O O O La O La La O O O Nb O La Nb O O O O O Nb O O O O Nb O O", "tags": "111100101001000000000101111000010101001010100010101100110001111111110011222122222111221121121212111112121112121222121121221212121221122121112122111111111111111111111111", "positions_angstrom": [[7.072, 4.76, 8.996], [5.017, 2.728, 11.879], [0.994, 1.985, 10.98], [9.344, 10.016, 12.507], [0.617, 8.298, 5.597], [5.634, 7.336, 8.278], [5.346, 4.341, 11.578], [6.863, 6.361, 8.727], [9.071, 9.559, 10.979], [8.092, 10.269, 7.673], [0.619, 5.64, 5.733], [4.748, 7.818, 9.548], [3.835, 1.949, 5.107], [0.667, 4.243, 6.563], [4.625, 6.351, 7.452], [8.202, 0.136, 6.079], [4.425, 3.103, 7.348], [7.179, 9.641, 5.267], [0.771, 4.534, 8.161], [8.822, 2.155, 8.307], [4.677, 1.736, 8.187], [8.333, 4.327, 9.905], [8.435, 2.931, 6.941], [4.247, 9.168, 13.927], [8.253, 2.904, 12.316], [3.224, 7.852, 10.125], [3.838, 1.85, 11.227], [1.352, 7.004, 6.193], [7.817, 1.752, 5.956], [5.42, 7.312, 5.105], [9.778, 3.491, 6.241], [10.459, 9.417, 10.159], [3.579, 0.453, 5.75], [0.776, 0.99, 12.182], [2.006, 3.444, 6.13], [3.291, 9.52, 12.713], [9.753, 10.49, 5.598], [1.272, 7.04, 7.826], [3.641, 0.412, 11.943], [5.799, 8.831, 5.672], [1.718, 9.54, 13.344], [2.869, 7.014, 5.644], [2.436, 2.719, 11.32], [7.788, 0.97, 8.722], [6.238, 1.427, 8.511], [0.658, 9.84, 6.095], [9.274, 5.35, 12.084], [2.009, 0.063, 5.54], [10.399, 6.276, 10.015], [0.725, 9.852, 7.704], [8.123, 0.171, 10.165], [8.705, 7.95, 11.17], [3.978, 0.544, 7.328], [3.627, 3.347, 5.952], [9.834, 6.78, 11.49], [1.186, 1.126, 9.607], [5.976, 8.555, 7.265], [4.214, 4.76, 5.354], [7.401, 4.099, 7.464], [3.991, 5.167, 11.915], [0.535, 7.112, 12.517], [4.013, 1.691, 9.64], [8.99, 3.909, 11.34], [1.094, 5.972, 8.999], [0.187, 10.456, 13.356], [5.793, 4.354, 9.961], [1.117, 10.028, 9.239], [6.565, 6.301, 18.304], [4.566, 9.791, 5.189], [4.319, 6.324, 5.849], [0.012, 3.285, 10.976], [2.44, 6.39, 9.908], [6.789, 4.475, 22.363], [9.376, 2.722, 23.461], [4.126, 9.724, 23.454], [2.518, 4.516, 18.556], [9.378, 9.722, 23.459], [8.229, 0.975, 23.887], [5.38, 6.223, 21.878], [2.658, 6.224, 22.074], [1.542, 4.475, 22.365], [5.054, 6.235, 19.776], [6.585, 4.551, 20.204], [4.123, 2.995, 15.756], [9.375, 6.221, 23.461], [5.42, 4.478, 23.838], [4.045, 8.063, 19.913], [9.293, 4.181, 19.287], [0.169, 7.977, 23.827], [6.567, 9.348, 18.155], [9.298, 0.951, 19.668], [1.542, 7.975, 22.358], [2.224, 8.166, 16.252], [8.228, 4.475, 23.889], [10.476, 6.77, 15.346], [0.169, 4.47, 23.835], [5.5, 1.786, 15.147], [1.294, 9.745, 18.263], [1.004, 2.544, 15.484], [10.449, 2.512, 19.837], [4.02, 1.084, 19.636], [6.791, 7.97, 22.359], [4.032, 4.447, 20.027], [2.655, 2.727, 22.078], [6.406, 0.99, 20.254], [1.106, 6.239, 18.122], [3.671, 6.241, 18.21], [0.131, 2.717, 21.879], [5.282, 2.738, 19.686], [7.91, 6.221, 22.067], [2.614, 6.541, 14.137], [5.376, 2.733, 21.878], [6.792, 0.975, 22.36], [2.655, 9.726, 22.066], [10.373, 9.797, 19.73], [5.418, 0.976, 23.826], [5.238, 9.836, 19.693], [2.513, 0.887, 18.297], [8.229, 7.968, 23.887], [10.308, 1.47, 16.98], [7.904, 2.726, 22.073], [2.979, 7.978, 23.884], [4.024, 3.159, 17.832], [4.126, 2.726, 23.464], [1.286, 0.819, 20.273], [1.54, 0.974, 22.36], [1.552, 2.654, 18.693], [2.979, 0.973, 23.885], [1.27, 7.894, 20.116], [0.128, 9.726, 21.874], [5.42, 7.975, 23.83], [2.598, 8.024, 18.379], [10.244, 5.259, 16.508], [2.978, 4.478, 23.895], [4.127, 6.225, 23.464], [10.44, 6.298, 19.752], [5.378, 9.72, 21.871], [6.179, 7.866, 15.441], [1.473, 4.191, 16.738], [10.203, 3.978, 14.926], [0.134, 6.22, 21.881], [6.679, 3.012, 18.181], [0.169, 0.97, 23.833], [7.902, 9.722, 22.077], [5.084, 6.566, 14.086], [2.451, 9.141, 9.493], [5.515, 9.87, 15.872], [1.865, 4.91, 12.658], [10.35, 9.32, 14.772], [2.571, 3.253, 14.381], [7.901, 0.346, 15.712], [9.541, 10.441, 16.226], [9.158, 8.057, 20.032], [7.285, 3.297, 14.353], [7.787, 7.957, 18.642], [6.397, 4.875, 12.684], [3.891, 9.689, 17.969], [10.425, 1.127, 14.485], [3.364, 8.223, 11.702], [2.62, 1.428, 16.346], [7.631, 4.572, 18.354], [6.59, 7.963, 20.224], [1.212, 4.648, 20.225], [9.038, 6.414, 18.125], [5.275, 4.516, 15.258], [1.358, 7.825, 14.691], [8.273, 4.482, 16.579], [9.183, 9.254, 17.776]]}, "structure_after_r2SCAN": {"cell_angstrom": [10.5, 10.5, 29.0], "elements": "Si O Si O O Si Si O Si O O O O Si O Si O O O O Si O Si O O Si Si Si O O O O Si O O Si O O O Si O O O Si O Si O O O O O O O Si Si O O O O O O O Si Si Si O Si O O Si O O Hf Hf Hf Hf Hf O O O Hf Hf O Hf Hf O O O O O O Hf O O O O O O Hf Hf O Hf O O O O O O Hf O O O Hf O Hf O Hf Hf O O O O O Hf O Hf O O O O O Hf Hf O Hf Hf O O O O O O O O La O La La O O O Nb O La Nb O O O O O Nb O O O O Nb O O", "tags": "111100101001000000000101111000010101001010100010101100110001111111110011222122222111221121121212111112121112121222121121221212121221122121112122111111111111111111111111", "positions_angstrom": [[7.09, 4.766, 8.968], [4.969, 2.833, 11.887], [0.983, 2.031, 10.916], [9.27, 9.993, 12.365], [0.617, 8.298, 5.597], [5.634, 7.336, 8.278], [5.346, 4.443, 11.509], [6.863, 6.361, 8.727], [9.007, 9.536, 10.862], [8.092, 10.269, 7.673], [0.619, 5.64, 5.733], [4.722, 7.83, 9.528], [3.835, 1.949, 5.107], [0.667, 4.243, 6.563], [4.625, 6.351, 7.452], [8.202, 0.136, 6.079], [4.425, 3.103, 7.348], [7.179, 9.641, 5.267], [0.771, 4.534, 8.161], [8.822, 2.155, 8.307], [4.677, 1.736, 8.187], [8.382, 4.376, 9.829], [8.435, 2.931, 6.941], [4.233, 9.15, 13.912], [8.155, 2.902, 12.135], [3.2, 7.893, 10.107], [3.829, 1.885, 11.232], [1.352, 7.004, 6.193], [7.817, 1.752, 5.956], [5.42, 7.312, 5.105], [9.778, 3.491, 6.241], [10.412, 9.414, 10.079], [3.579, 0.453, 5.75], [0.748, 0.972, 12.052], [2.006, 3.444, 6.13], [3.229, 9.539, 12.715], [9.753, 10.49, 5.598], [1.272, 7.04, 7.826], [3.64, 0.464, 12.006], [5.799, 8.831, 5.672], [1.641, 9.588, 13.287], [2.869, 7.014, 5.644], [2.426, 2.752, 11.256], [7.788, 0.97, 8.722], [6.238, 1.427, 8.511], [0.658, 9.84, 6.095], [9.233, 5.381, 12.022], [2.009, 0.063, 5.54], [10.332, 6.284, 9.93], [0.725, 9.852, 7.704], [8.056, 0.173, 10.137], [8.575, 7.944, 11.009], [3.978, 0.544, 7.328], [3.627, 3.347, 5.952], [9.708, 6.802, 11.361], [1.163, 1.17, 9.537], [5.976, 8.555, 7.265], [4.214, 4.76, 5.354], [7.401, 4.099, 7.464], [4.026, 5.34, 11.673], [0.406, 7.269, 12.326], [4.037, 1.666, 9.656], [8.97, 3.932, 11.278], [1.064, 5.978, 8.975], [0.074, 10.501, 13.221], [5.83, 4.327, 9.921], [1.103, 10.059, 9.227], [5.575, 6.353, 17.784], [4.566, 9.791, 5.189], [4.319, 6.324, 5.849], [0.009, 3.337, 10.948], [2.376, 6.435, 9.916], [5.816, 4.703, 21.87], [8.404, 2.95, 22.968], [3.153, 9.952, 22.961], [1.617, 4.792, 18.199], [8.406, 9.949, 22.966], [7.257, 1.203, 23.394], [4.407, 6.451, 21.385], [1.685, 6.452, 21.581], [0.57, 4.703, 21.872], [4.161, 6.464, 19.316], [5.712, 4.708, 19.682], [3.462, 3.206, 15.471], [8.403, 6.448, 22.968], [4.447, 4.706, 23.345], [3.101, 8.286, 19.55], [8.489, 4.216, 18.33], [-0.803, 8.205, 23.334], [5.742, 9.871, 17.893], [8.376, 1.209, 19.167], [0.57, 8.203, 21.865], [1.649, 8.214, 15.987], [7.255, 4.703, 23.396], [10.017, 6.68, 14.877], [-0.804, 4.698, 23.342], [4.894, 1.979, 14.956], [0.309, 9.858, 17.733], [0.359, 2.797, 15.204], [9.616, 2.738, 19.299], [3.086, 1.362, 19.142], [5.819, 8.198, 21.866], [3.094, 4.681, 19.67], [1.683, 2.955, 21.585], [5.449, 1.266, 19.808], [0.196, 6.502, 17.729], [2.774, 6.483, 17.818], [-0.842, 2.945, 21.386], [4.356, 2.989, 19.225], [6.937, 6.449, 21.574], [2.484, 6.706, 13.97], [4.404, 2.961, 21.385], [5.82, 1.203, 21.867], [1.682, 9.953, 21.573], [9.344, 10.012, 19.235], [4.446, 1.204, 23.333], [4.27, 10.106, 19.275], [1.541, 1.024, 17.858], [7.257, 8.196, 23.394], [9.826, 1.599, 16.742], [6.932, 2.954, 21.58], [2.006, 8.206, 23.392], [3.27, 3.614, 17.417], [3.153, 2.954, 22.971], [0.344, 0.99, 19.748], [0.567, 1.202, 21.867], [0.862, 2.89, 18.354], [2.006, 1.201, 23.392], [0.291, 8.154, 19.705], [-0.845, 9.954, 21.381], [4.447, 8.203, 23.338], [1.703, 8.242, 18.047], [9.339, 5.435, 16.208], [2.006, 4.706, 23.402], [3.155, 6.453, 22.97], [9.462, 6.638, 19.279], [4.406, 9.948, 21.378], [6.207, 8.101, 16.192], [0.635, 4.459, 16.383], [9.165, 3.838, 14.906], [-0.838, 6.448, 21.388], [5.801, 3.118, 17.622], [-0.803, 1.198, 23.34], [6.929, 9.95, 21.584], [5.112, 6.688, 14.363], [2.443, 9.184, 9.473], [5.198, 10.363, 15.7], [1.93, 5.133, 12.332], [10.129, 9.418, 14.588], [1.913, 3.53, 14.1], [7.527, 0.664, 15.11], [9.084, 10.583, 15.863], [8.168, 8.322, 19.333], [7.01, 3.19, 14.139], [6.696, 8.128, 17.838], [6.343, 4.983, 12.66], [2.965, 9.916, 17.603], [10.095, 1.233, 14.191], [3.321, 8.282, 11.673], [1.989, 1.705, 16.007], [6.686, 4.702, 17.763], [5.629, 8.074, 19.611], [0.157, 4.855, 19.754], [8.121, 6.574, 17.635], [4.533, 4.745, 14.904], [0.975, 7.767, 14.39], [7.155, 4.959, 15.934], [8.296, 9.518, 17.164]]}, "run_times": ["melt and quench of 2 cells with the learned potential PET-MAD, 64 runs (168 atoms): 2,417 to 5,120 s each on 4 vCPUs (AMD EPYC, Intel Xeon).", "r²SCAN relaxation, 127 runs (168 atoms): 125 to 1,059 s each on 16 vCPUs (AMD EPYC, Intel Xeon).", "HSE06 single point, 4 runs (168 atoms): 414 to 1,059 s each on 16 vCPUs (AMD EPYC, Intel Xeon)."]}